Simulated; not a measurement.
{"formula": "TiNb2O7", "space_group": "Cm", "property": "relaxed structure and formation energy", "method": {"name": "r²SCAN", "program": "dft", "known_error": "On oxides and halides in our tests, it missed measured formation enthalpies by 0.07 eV per atom and volumes by 1% on average. Its competing phases and elements may have used any of our builds. Put on one zero, their energies agreed within 0.13 meV per atom in nine of ten, but about one magnetic run in fifty ended in another state."}, "notes": ["A learned potential took the relaxation's first steps, and DFT finished it. No distortion of lower symmetry was looked for, except any that an order of spins or orbitals brings, so the crystal may be unstable against one.", "The hull is built from a list of measured and predicted phases of these elements, in the same method. Most of those were relaxed by a learned potential and then loosely by DFT, which in a few left the potential's cell as it was.", "In our tests the cohesive energies of 22 transition metals missed by 0.4 eV per atom on average, and a compound carries its elements' errors in proportion.", "A label such as Ti1 counts that element's sites, in the structure's order.", "The formation energy is relative to ω-Ti (lower in r²SCAN than its usual form), bcc Nb and O₂ molecules.", "The relaxed crystal is itself among the listed phases, one from the Materials Project.", "The gap in r²SCAN is typically 20 to 30% too narrow, by our tests."], "values": {"formation_energy_eV_per_atom": -3.012, "energy_above_hull_meV_per_atom": 8, "cohesive_energy_eV_per_atom": 6.76, "band_gap_eV": 2.5, "gap_is_direct": false, "least_direct_gap_eV": 2.74, "density_g_per_cm3": 4.29, "volume_Å3_per_atom": 13.38, "magnetic_order": "none", "dimensions_of_bonding": 3, "is_polar": true, "nearest_neighbours_Å": {"Ti–O": 1.73, "Nb–O": 1.77}, "neighbours": {"Ti1 and Ti3": "6 O at 1.77 to 2.20 Å [TiO₆ octahedron, uneven bonds, angles 76 to 103°]", "Ti2": "6 O at 1.73 to 2.27 Å [TiO₆ octahedron, uneven bonds, angles 76 to 102°]", "Nb1 and Nb4": "6 O at 1.81 to 2.18 Å [NbO₆ octahedron, uneven bonds, angles 76 to 104°]", "Nb2 and Nb6": "6 O at 1.80 to 2.37 Å [NbO₆ octahedron, uneven bonds, angles 73 to 105°]", "Nb3 and Nb5": "6 O (4 at 1.77 to 1.97 and 2 at 2.21 to 2.38 Å) [NbO₆ octahedron, uneven bonds, angles 72 to 106°]", "O1, O10, O11 and O19": "1 Ti at 1.77 to 1.84 Å and 1 Nb at 1.87 to 1.93 Å (Ti–O–Nb 169 to 175°)", "O2": "2 Ti at 1.73 and 1.90 Å (173° apart)", "O3, O4, O5, O7 and O8": "2 Nb at 1.97 to 1.98 Å and 1 Ti at 2.15 to 2.27 Å", "O6": "2 Nb at 1.91 Å (170° apart)", "O9": "2 Ti at 1.96 Å (153° apart) and 1 Nb at 2.18 Å", "O12 and O21": "2 Ti at 1.99 to 2.00 Å (144 to 146° apart) and 2 Nb at 2.21 to 2.37 Å", "O13, O14, O15 and O18": "2 Nb (1 at 1.79 to 1.81 and 1 at 2.06 to 2.09 Å) (165 to 176° apart)", "O16 and O17": "3 Nb (1 at 1.88 to 1.89 and 2 at 2.12 to 2.38 Å)", "O20": "1 Nb at 1.77 Å and 1 Ti at 2.05 Å (Nb–O–Ti 174°)"}, "shortest_distances_of_other_pairs_Å": {"Ti–Nb": 3.24, "Nb–Nb": 3.33, "Ti–Ti": 3.62}, "lowest_mixture_of_other_formulas": [{"formula": "Nb2O5", "space_group": "C2/c", "share_of_atoms": 0.7, "formation_energy_eV_per_atom": -2.889, "structure_is_from": "the Materials Project"}, {"formula": "TiO2", "space_group": "I4_1/amd", "share_of_atoms": 0.3, "formation_energy_eV_per_atom": -3.326, "structure_is_from": "the Materials Project"}], "energy_above_that_mixture_meV_per_atom": 8}, "measured": ["Measured on TiNb2O7 (monoclinic, C2/m): density 4.34 g/cm³."], "structure": {"cell": {"a": 20.367, "b": 3.803, "c": 11.987, "beta": 120.18}, "sites": [["Ti", "2a", 0, 0, 0], ["Ti", "2a", 0.1025, 0, 0.3494], ["Ti", "2a", 0.5156, 0, 0.6178], ["Nb", "2a", 0.6212, 0, 0.9738], ["Nb", "2a", 0.6968, 0, 0.6156], ["Nb", "2a", 0.7304, 0, 0.3474], ["Nb", "2a", 0.8146, 0, 0.9865], ["Nb", "2a", 0.891, 0, 0.6313], ["Nb", "2a", 0.9228, 0, 0.3564], ["O", "2a", 0.0191, 0, 0.3706], ["O", "2a", 0.0592, 0, 0.1827], ["O", "2a", 0.1006, 0, 0.9844], ["O", "2a", 0.183, 0, 0.5665], ["O", "2a", 0.2128, 0, 0.3654], ["O", "2a", 0.3063, 0, 0.9855], ["O", "2a", 0.407, 0, 0.6091], ["O", "2a", 0.4367, 0, 0.4081], ["O", "2a", 0.5197, 0, 0.9919], ["O", "2a", 0.559, 0, 0.788], ["O", "2a", 0.5995, 0, 0.6016], ["O", "2a", 0.6366, 0, 0.3892], ["O", "2a", 0.6843, 0, 0.175], ["O", "2a", 0.7097, 0, 0.9732], ["O", "2a", 0.7594, 0, 0.7883], ["O", "2a", 0.7855, 0, 0.5713], ["O", "2a", 0.8345, 0, 0.4027], ["O", "2a", 0.8605, 0, 0.184], ["O", "2a", 0.9106, 0, 1.0006], ["O", "2a", 0.9366, 0, 0.802], ["O", "2a", 0.9831, 0, 0.5844]], "relaxed_in": "r²SCAN", "before_relaxation": {"source": "a calculated one from the Alexandria database", "space_group": "Cm", "cell": {"a": 20.657, "b": 3.852, "c": 12.165, "beta": 120.27}, "sites": [["Ti", "2a", 0, 0, 0], ["Ti", "2a", 0.1025, 0, 0.3481], ["Ti", "2a", 0.5157, 0, 0.6184], ["Nb", "2a", 0.6213, 0, 0.9738], ["Nb", "2a", 0.6961, 0, 0.615], ["Nb", "2a", 0.7305, 0, 0.3474], ["Nb", "2a", 0.8151, 0, 0.9865], ["Nb", "2a", 0.891, 0, 0.6311], ["Nb", "2a", 0.9238, 0, 0.3568], ["O", "2a", 0.0198, 0, 0.3697], ["O", "2a", 0.0581, 0, 0.1814], ["O", "2a", 0.0999, 0, 0.9842], ["O", "2a", 0.1825, 0, 0.5655], ["O", "2a", 0.2119, 0, 0.365], ["O", "2a", 0.3062, 0, 0.9848], ["O", "2a", 0.4079, 0, 0.6099], ["O", "2a", 0.4373, 0, 0.4086], ["O", "2a", 0.5191, 0, 0.9918], ["O", "2a", 0.5598, 0, 0.7876], ["O", "2a", 0.5991, 0, 0.6019], ["O", "2a", 0.6359, 0, 0.3877], ["O", "2a", 0.6843, 0, 0.1747], ["O", "2a", 0.7102, 0, 0.9748], ["O", "2a", 0.7585, 0, 0.7881], ["O", "2a", 0.7858, 0, 0.5721], ["O", "2a", 0.8344, 0, 0.4019], ["O", "2a", 0.8616, 0, 0.1838], ["O", "2a", 0.9104, 0, 0.9986], ["O", "2a", 0.9369, 0, 0.8027], ["O", "2a", 0.9835, 0, 0.5846]]}}, "notes_on_the_results": {"notes": ["Through its 6 O, Ti1 shares edges with 2 Nb, and corners with 3 Ti (Ti–O–Ti 153 to 173°) and 2 Nb. Through its 6 O, Ti2 shares edges with 4 Nb, and corners with 3 Ti (Ti–O–Ti 144 to 173°) and 1 Nb. Through its 6 O, Ti3 shares edges with 4 Nb, and corners with 2 Ti (Ti–O–Ti 146°) and 2 Nb. Through its 6 O, each Nb shares edges with 0 to 2 Ti and 0 to 2 Nb, and corners with 0 to 1 Ti and 3 to 5 Nb (Nb–O–Nb 148 to 176°).", "The TiO₂ in the mixture lies 14 meV per atom below its usual form, which is in space group P4_2/mnm (COD 9001681).", "Another structure of this formula, one from the Materials Project in space group P1, lies 3 meV per atom below the crystal, which counts as a tie, and has nearly the same volume.", "No moments survive from a start with parallel spins.", "The band gap is indirect, from the zone-boundary point k = (0.5, 0.5, −0.5) to Γ. The least direct gap lies at Γ. Here k is in the reciprocal axes of the conventional cell."]}, "run_times": {"relaxation_and_ground_state": ["The learned potential PET-MAD, first guess at the structure, which DFT may not use (30 atoms): 21 s on 4 vCPUs (AMD EPYC).", "r²SCAN single point, 2 runs (30 atoms): 14 s (24 k-points, spin-polarised) and 23 s (120 k-points) on 16 vCPUs (AMD EPYC).", "r²SCAN relaxation (30 atoms, 24 k-points, 7 steps): 18 s on 16 vCPUs (AMD EPYC).", "r²SCAN single point with band energies, 2 runs (30 atoms, 24 k-points): 17 s (bands at 27 k-points) and 29 s (bands at 63 k-points) on 16 vCPUs (AMD EPYC).", "Together these used 28 vCPU-minutes."]}}